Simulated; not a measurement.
{"formula": "CuScW2O8", "space_group": "P-1", "property": "dielectric response", "method": {"name": "r²SCAN perturbation theory, at 0 K", "program": "dft", "known_error": "In our tests against measurements, in r²SCAN, electronic permittivities over 5, in transition metals' compounds, were typically 16% too high (12 crystals)."}, "notes": ["In our tests on crystals that have gaps under 1.5 eV and no Pb or Bi, the electronic permittivity was up to 40% off.", "Our six compounds of Cu had electronic permittivities 15 to 38% too high.", "The indices and the reflectance, at normal incidence, hold well below the gap and above the vibrations, and the polarisability is by Clausius and Mossotti's relation. A single permittivity is a mean over directions, and the single index and the reflectance follow from the mean electronic permittivity. The principal indices are listed lowest first, and the birefringence is their spread.", "Tensors have x along a and y in the plane of a and b, and a Born tensor is that of the atom at its site's listed position, with a row for each direction of the field. An element's sites are numbered in the structure's order.", "The listed frequencies are harmonic, at Γ and transverse, with each degenerate set given once. Stability away from Γ wasn't calculated.", "The values leave out spin–orbit coupling.", "The remaining notes are on the crystal's structure and ground state.", "r²SCAN binds monovalent Cu in oxides too weakly against divalent Cu and the metal, by about 0.1 eV for each Cu atom in our test against measurement. So it makes Cu₂O unstable against CuO and Cu, though the real one is stable.", "r²SCAN puts Cu's and Ag's filled d levels too high, so such a compound's gap is typically 0.8 to 1.5 eV too narrow, and can close."], "caution": "Some of these results are doubtful; see the notes after them.", "values": {"static_permittivity": null, "electronic_permittivity": 5.88, "ionic_permittivity": null, "refractive_index": 2.42, "principal_refractive_indices": [2.182, 2.446, 2.624], "birefringence": 0.442, "reflectance_below_the_gap": 0.173, "electronic_polarisability_Å3_per_formula_unit": 21.1, "static_permittivity_tensor": null, "electronic_permittivity_tensor": [[6.49, 0.01, -0.45], [0.01, 4.76, -0.05], [-0.45, -0.05, 6.38]], "born_charges_e": [{"site": "Cu", "mean": 0.7, "tensor": [[0.69, 0.18, 0.93], [-0.05, 0.84, 0.15], [0.55, -0.19, 0.56]]}, {"site": "Sc", "mean": 5.0, "tensor": [[4.12, 1.27, 0.39], [-0.82, 4.67, -0.09], [0.93, 0.18, 6.2]]}, {"site": "W", "mean": 6.11, "tensor": [[6.98, -0.03, 0.19], [0.24, 5.58, 0.13], [-0.26, -0.3, 5.75]]}, {"site": "O1", "mean": -2.72, "tensor": [[-3.44, 0.88, 1.04], [0.49, -2.31, 0.51], [1.18, 0.52, -2.41]]}, {"site": "O2", "mean": -2.16, "tensor": [[-1.4, -0.84, -0.81], [-0.26, -2.89, -1.73], [-0.26, -1.35, -2.19]]}, {"site": "O3", "mean": -2.3, "tensor": [[-2.05, 0.29, -1.27], [0.76, -1.58, 1.21], [-1.75, 1.04, -3.27]]}, {"site": "O4", "mean": -1.77, "tensor": [[-2.49, -1.03, 0.19], [-0.8, -1.55, -0.15], [0.34, 0.08, -1.26]]}], "infrared_active_frequencies_cm-1": [13, 91, 138, 202, 229, 235, 255, 268, 286, 307, 344, 400, 406, 459, 554, 770, 779, 871], "permittivity_that_each_adds": null, "other_optical_frequencies_cm-1": [114, 154, 164, 230, 246, 261, 312, 370, 390, 486, 527, 631, 771, 819, 909], "highest_polar_longitudinal_frequency_cm-1": 911}, "structure": {"cell": {"a": 4.983, "b": 5.815, "c": 5.874, "alpha": 69.3, "beta": 65.46, "gamma": 89.54}, "sites": [["Cu", "1a", 0, 0, 0], ["Sc", "1e", 0.5, 0.5, 0], ["W", "2i", 0.2581, 0.8197, 0.4863], ["O", "2i", 0.1678, 0.1767, 0.2967], ["O", "2i", 0.2521, 0.6954, 0.251], ["O", "2i", 0.2784, 0.5617, 0.7531], ["O", "2i", 0.343, 0.0324, 0.7026]], "relaxed_in": "r²SCAN", "starting_structure": "a calculated one from the Alexandria database"}, "ground_state": {"method": "r²SCAN", "program": "dft", "energy_above_hull_meV_per_atom": 28, "magnetic_order": "none"}, "notes_on_the_results": {"notes": ["The least direct gap is only 1.26 eV in r²SCAN, whose gaps are usually too narrow, so the electronic permittivity and the figures that grow with it may be too large. In our tests r²SCAN's ε∞ was 7% above measurement in GaAs, but 29% in Cu₂O, whose band edge has d states.", "The static permittivity is too unsure to count as a result. A polar vibration, at 13 cm⁻¹, is too near zero to tell whether the crystal would distort, since for such a vibration a real frequency under 20 cm⁻¹ can't be told from an imaginary one. As calculated, the static permittivity would be principal values of 16.0, 21.9 and 136, with a mean of 57.9. The polar vibrations' mean frequency, weighted by what each adds and taken over inverse squares, is only roughly 15 cm⁻¹.", "The lowest optical vibration's kinetic energy is 88% Cu, and the highest one's 97% O.", "The structure's symmetry forbids piezoelectricity.", "The remaining notes are on the crystal's structure and ground state.", "Another structure of this formula, one from the Materials Project in space group C2/c, lies 26 meV per atom below the crystal."]}, "run_times": {"this_property": ["r²SCAN DFPT Γ-point phonons, permittivity and Born charges with their ground state (12 atoms, 180 k-points, further k-points of its own for the field's response): 1.8 min on 16 vCPUs (Intel Xeon).", "r²SCAN DFPT Γ-point phonons with their ground state (12 atoms, 720 k-points): 81 s on 16 vCPUs (AMD EPYC).", "Together these used 50 vCPU-minutes."]}}